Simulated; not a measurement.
{"formula": "TlSc3(BO3)4", "space_group": "R32", "property": "spin–orbit splittings at the band edges", "method": {"name": "r²SCAN with spin–orbit coupling", "program": "dft", "known_error": "In our tests on 11 semiconductors with no atom heavier than tellurium, r²SCAN's split-off energies were typically 5% under the measured ones (in Carrier and Wei, arXiv:cond-mat/0403409), while its gaps are usually too narrow, and its spin splittings have had only one test against measurement (Sakano et al., arXiv:1205.3005)."}, "notes": ["The bands, and so the gap, were made self-consistent with spin–orbit coupling, with no atom moved.", "Coordinates of k are in the reciprocal axes of the conventional cell.", "The remaining notes are on the crystal's structure and ground state.", "The gap in r²SCAN is typically 20 to 30% too narrow, by our tests."], "structure": {"cell": {"a": 9.768, "c": 7.836}, "sites": [["Tl", "3a", 0, 0, 0], ["Sc", "9d", 0.546, 0, 0], ["B", "3b", 0, 0, 0.5], ["B", "9e", 0.4571, 0, 0.5], ["O", "9e", 0.5962, 0, 0.5], ["O", "9e", 0.8597, 0, 0.5], ["O", "18f", 0.0162, 0.2069, 0.1745]], "relaxed_in": "r²SCAN", "starting_structure": "a calculated one from the Alexandria database"}, "values": {"r²SCAN_gap_without_the_coupling_eV": 1.69, "r²SCAN_gap_with_the_coupling_eV": 1.7, "valence_top_at": "near k = (0.13, 0.12, 0)", "conduction_bottom_at": "Γ", "valence_spin_splitting_meV": 10, "valence_spin_splitting_coefficient_α_eV_Å": 0.05, "conduction_spin_splitting_meV": 0, "conduction_spin_splitting_coefficient_α_eV_Å": "under 0.05"}, "ground_state": {"method": "r²SCAN", "program": "dft", "energy_above_hull_meV_per_atom": 21, "magnetic_order": "none"}, "notes_on_the_results": {"notes": ["Without the coupling, neither edge is a threefold level that lies clear of the other bands, so no split-off energy is given.", "Spins at the valence edge: the band's two branches lie 10 meV apart. The edge lies 0.161 Å⁻¹ from Γ, where time reversal makes them meet, and 5.3 meV higher than the band there. Near Γ they part by 2αk, with a linear coefficient α of 0.05 eV Å across [0 0 1] and next to nothing along it. The spins point towards the point or away from it, in a radial pattern. Their component along any one axis makes up at most 50% of their squared length, with each direction of k weighted by its splitting squared. Rashba's pattern makes up 0% of the spins' squared length, with the same weights.", "Spins at the conduction edge: the band's two branches lie within 1 meV of each other. Near Γ they have no splitting that is linear in k, or one with a coefficient under 0.05 eV Å."]}, "run_times": {"this_property": ["r²SCAN+SOC single point with band energies (20 atoms, 54 k-points, with a search for the band edges over many further k-points): 41 s on 16 vCPUs (Intel Xeon)."]}}